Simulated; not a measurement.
{"material": "amorphous SiO₂/largely crystalline HfO₂ with an oxide layer of 50% Mg and 50% Sc", "family": "dipole layers between amorphous silica and largely crystalline hafnia", "design": {"dopant": "Sc", "codopant": "Mg", "share": 50}, "added_cations_1e14_per_cm2": {"Mg": 3.63, "Sc": 3.63}, "method": "Learned potentials made this structure. NEP89 quenched the two films, and PET-MAD relaxed them, and then, with every mass set to 25 u, melted the middle of the stack at 5000 K, held it at 3200 K for 4.5 ps, cooled it to 1400 K in 9 ps and then to 100 K, and relaxed it. r²SCAN at 500 eV (PAW, Γ point, dipole correction) then relaxed it for up to 12 steps, towards 0.12 eV/Å. Atoms tagged 0 stayed where the potentials put them, and those tagged 2 moved as one body. The undoped stacks' and crystalline oxides' values were calculated beforehand in the DFT code, with the same PAW files. A threshold shift is the vacuum step of a blank, which is the same stack with a layer of HfO₂, less this stack's.", "check_against_measurements": "This method missed its check: for six elements, differences between mean shifts were 0.32 V off, where 0.25 was allowed and predicting no change gives 0.44. That supports a large change's direction, and not its size. The other quantities are unchecked. Measured with Sc alone, in other stacks: −0.05 V for a whole film of its oxide, with fixed charge taken out (Adachi et al., ECS Transactions 11(4), 157, 2007).", "limits": "There is no silicon channel, gate metal or fixed charge, and the layer was put at the interface by hand. The potentials have no explicit long-range electrostatics. PET-MAD's energies favour large dipoles more than r²SCAN's do, so it probably exaggerates differences between layers. The slab's free faces can set its gap. The melt's height is fixed by an assumed volume for each oxide, which the added thickness mostly repeats.", "note": "This is one small glass. Its step scatters from glass to glass by 0.6 to 1.2 V, depending on the layer, so only the mean of many is a prediction. A state's shares are as the DFT code divides it among the atoms, and another division would give other shares.", "zero_of_the_shifts": "The blank only adds HfO₂ to HfO₂, which should shift nothing, yet its vacuum step lies 0.26 ± 0.05 V from that of the stack with no layer, for an unknown cause. So the zero of these shifts is unsure by about that much, and those from the blank were mostly more negative than the measured ones.", "threshold_shift_of_all_cells_V": {"mean": -0.277, "standard_error": 0.072, "cells": 128, "mean_from_the_stack_with_no_layer": -0.012}, "r2SCAN": {"vacuum_step_hafnia_less_silica_eV": -0.727, "slab_gap_eV": 3.931, "highest_filled_state_shares": {"Si": 0.0, "O": 0.94, "Hf": 0.05, "Mg": 0.01, "Sc": 0.0}, "lowest_empty_state_shares": {"Si": 0.34, "O": 0.62, "Hf": 0.0, "Mg": 0.04, "Sc": 0.0}, "threshold_shift_V": -1.068, "largest_force_left_eV_per_angstrom": 0.038, "dopants": {"Mg": {"effective_coordination_number": 3.95, "oxygen_bond_angstrom": 2.01, "share_of_its_oxygens_on_Si": 0.57, "share_of_its_oxygens_on_Hf": 0.57}, "Sc": {"effective_coordination_number": 4.81, "oxygen_bond_angstrom": 2.078, "share_of_its_oxygens_on_Si": 0.11, "share_of_its_oxygens_on_Hf": 0.95}}, "Si_O_Si_bridges": 42, "oxygens_on_one_Si": 11, "O_O_bonds": 0}, "structure_from_the_learned_potentials": {"cell_angstrom": [10.5, 10.5, 28.0], "elements": "Si O O Si O O Si O O O O O O O O O O O Si Si O Si O O O O Si Si O O Si O O Si Si O Si O Si Si O O O O Si Si O O O O O O O Si Si O O O Si Si Si O O Si O O O Si O O O Si O O O O Hf O O O O Hf O O O O Hf O O O O O O Hf O Hf O O Hf O O O O Hf Hf Hf Hf Hf O Hf Hf Hf Hf O Hf Hf Hf O Hf O O O O Hf O Hf O O O O O O O O O O Hf O O Hf O Hf O O Mg O O Sc O Sc Mg O O O O Sc O Mg O Sc Mg O", "tags": "001001101000110110010000100110111011001001111000011011011100100101110101111211211112112222121222212212221121211121221122111221112212122211222112111111111111111111", "positions_angstrom": [[9.808, 4.388, 5.962], [6.827, 3.411, 7.756], [9.802, 6.899, 11.834], [0.954, 9.727, 6.41], [6.502, 7.398, 5.414], [4.986, 7.855, 12.049], [2.975, 4.46, 9.146], [2.878, 5.903, 8.318], [8.338, 7.623, 9.776], [0.759, 0.532, 5.424], [5.803, 4.938, 5.966], [9.678, 7.114, 7.418], [2.148, 6.946, 14.916], [3.915, 1.92, 11.384], [9.866, 4.404, 7.577], [3.891, 8.21, 9.68], [8.09, 2.336, 14.301], [4.779, 7.23, 7.251], [6.358, 0.833, 6.398], [10.104, 1.325, 10.638], [8.28, 4.0, 5.568], [10.03, 7.358, 5.854], [0.396, 3.266, 5.469], [7.738, 0.859, 7.296], [5.61, 5.448, 9.56], [0.888, 8.255, 5.728], [6.811, 3.658, 6.16], [8.392, 7.646, 11.431], [3.156, 9.888, 11.443], [4.859, 0.7, 7.114], [10.489, 3.966, 9.042], [2.52, 7.241, 11.698], [9.746, 4.24, 15.316], [3.263, 0.778, 7.548], [5.824, 3.905, 8.99], [3.07, 4.861, 10.734], [3.914, 7.117, 8.594], [10.159, 9.804, 7.432], [5.514, 2.363, 11.563], [6.037, 6.415, 6.609], [4.265, 3.652, 8.575], [9.385, 1.159, 12.037], [6.163, 2.823, 10.137], [1.593, 3.715, 8.84], [2.635, 5.67, 12.097], [0.844, 1.93, 6.274], [7.196, 6.24, 7.768], [6.655, 10.052, 5.416], [10.175, 5.834, 5.288], [1.257, 1.139, 10.82], [10.363, 5.13, 10.195], [2.39, 1.992, 6.837], [1.169, 5.196, 12.607], [2.86, 0.84, 10.729], [7.415, 8.677, 5.811], [8.086, 9.06, 12.126], [9.861, 2.769, 9.911], [3.23, 0.796, 9.151], [9.21, 0.554, 7.943], [8.287, 7.394, 8.186], [9.507, 3.122, 14.138], [6.299, 2.237, 5.553], [8.869, 8.301, 5.166], [3.645, 8.366, 11.355], [10.222, 1.77, 7.474], [3.755, 5.322, 13.201], [6.399, 1.25, 12.247], [5.023, 4.435, 13.786], [7.6, 8.695, 7.453], [9.319, 0.366, 9.546], [2.43, 9.941, 7.078], [10.233, 5.342, 11.804], [4.817, 7.996, 15.477], [7.354, 6.565, 12.084], [8.164, 6.503, 17.275], [6.151, 9.104, 22.822], [4.321, 0.942, 18.531], [4.423, 5.686, 17.143], [2.653, 9.106, 22.824], [7.26, 7.783, 15.341], [0.759, 4.158, 17.899], [9.291, 8.007, 15.968], [6.112, 5.562, 14.309], [4.398, 6.701, 20.82], [9.138, 2.684, 18.177], [0.611, 9.05, 16.472], [4.396, 2.703, 22.396], [9.65, 6.665, 22.781], [0.9, 9.425, 21.011], [2.65, 3.851, 22.834], [0.083, 6.337, 16.78], [6.147, 1.41, 22.767], [9.524, 6.838, 14.453], [2.65, 0.04, 21.291], [0.892, 1.455, 20.811], [6.152, 0.041, 21.294], [4.396, 1.45, 20.81], [9.331, 4.315, 12.79], [9.651, 0.045, 21.297], [9.651, 9.108, 22.829], [5.748, 5.382, 19.233], [4.401, 9.423, 21.005], [7.9, 1.454, 20.815], [4.402, 7.957, 22.401], [0.876, 9.589, 18.4], [0.607, 0.352, 15.216], [0.897, 2.703, 22.401], [0.81, 2.328, 18.666], [6.145, 3.852, 22.824], [0.924, 6.242, 18.585], [6.263, 6.257, 16.393], [9.186, 4.569, 17.345], [7.903, 7.957, 22.401], [4.41, 10.17, 17.012], [6.148, 5.291, 21.3], [2.648, 5.292, 21.306], [4.323, 6.964, 18.726], [7.2, 4.356, 16.546], [0.9, 7.959, 22.406], [9.648, 1.412, 22.772], [2.836, 2.554, 18.76], [2.566, 10.424, 19.193], [6.449, 10.04, 14.431], [9.65, 5.295, 21.307], [7.903, 6.703, 20.819], [2.859, 8.419, 15.806], [10.227, 8.006, 18.853], [8.142, 9.218, 17.517], [7.901, 4.177, 21.014], [7.904, 9.426, 21.008], [2.778, 5.482, 19.223], [2.65, 6.664, 22.777], [9.579, 5.5, 19.214], [2.646, 1.41, 22.762], [0.899, 4.178, 21.019], [6.153, 6.661, 22.772], [6.285, 9.518, 16.41], [2.495, 7.839, 18.0], [4.395, 4.174, 21.009], [7.898, 2.705, 22.401], [9.647, 3.854, 22.833], [7.936, 0.302, 13.234], [9.882, 0.247, 19.183], [0.896, 6.706, 20.823], [5.703, 5.916, 11.432], [5.583, 3.879, 12.319], [5.229, 2.55, 17.691], [8.015, 0.9, 18.492], [0.912, 0.998, 17.168], [6.422, 2.616, 15.94], [8.075, 5.786, 13.745], [2.262, 9.99, 14.692], [0.264, 2.115, 14.236], [5.965, 7.816, 17.944], [9.365, 9.946, 14.714], [4.283, 4.062, 18.524], [4.86, 3.261, 14.818], [5.95, 8.197, 13.78], [6.134, 0.229, 19.201], [8.192, 7.644, 18.894], [0.619, 5.805, 14.933], [7.09, 0.916, 16.704]]}, "structure_after_r2SCAN": {"cell_angstrom": [10.5, 10.5, 28.0], "elements": "Si O O Si O O Si O O O O O O O O O O O Si Si O Si O O O O Si Si O O Si O O Si Si O Si O Si Si O O O O Si Si O O O O O O O Si Si O O O Si Si Si O O Si O O O Si O O O Si O O O O Hf O O O O Hf O O O O Hf O O O O O O Hf O Hf O O Hf O O O O Hf Hf Hf Hf Hf O Hf Hf Hf Hf O Hf Hf Hf O Hf O O O O Hf O Hf O O O O O O O O O O Hf O O Hf O Hf O O Mg O O Sc O Sc Mg O O O O Sc O Mg O Sc Mg O", "tags": "001001101000110110010000100110111011001001111000011011011100100101110101111211211112112222121222212212221121211121221122111221112212122211222112111111111111111111", "positions_angstrom": [[9.808, 4.388, 5.962], [6.827, 3.411, 7.756], [9.784, 7.077, 11.677], [0.954, 9.727, 6.41], [6.502, 7.398, 5.414], [4.892, 7.901, 11.915], [2.964, 4.477, 9.139], [2.878, 5.903, 8.318], [8.264, 7.701, 9.742], [0.759, 0.532, 5.424], [5.803, 4.938, 5.966], [9.678, 7.114, 7.418], [1.969, 7.293, 14.599], [3.846, 2.073, 11.295], [9.866, 4.404, 7.577], [3.789, 8.306, 9.574], [7.94, 2.562, 14.12], [4.779, 7.23, 7.251], [6.358, 0.833, 6.398], [10.09, 1.39, 10.612], [8.28, 4.0, 5.568], [10.03, 7.358, 5.854], [0.396, 3.266, 5.469], [7.738, 0.859, 7.296], [5.449, 5.613, 9.454], [0.888, 8.255, 5.728], [6.811, 3.658, 6.16], [8.334, 7.782, 11.389], [3.143, 9.984, 11.413], [4.859, 0.7, 7.114], [10.496, 4.002, 9.025], [2.406, 7.342, 11.549], [9.445, 4.603, 15.015], [3.263, 0.778, 7.548], [5.798, 4.025, 8.937], [2.997, 4.914, 10.718], [3.914, 7.117, 8.594], [10.159, 9.804, 7.432], [5.422, 2.562, 11.504], [6.037, 6.415, 6.609], [4.265, 3.652, 8.575], [9.36, 1.253, 12.003], [6.191, 3.065, 10.154], [1.591, 3.711, 8.833], [2.504, 5.79, 12.016], [0.844, 1.93, 6.274], [7.196, 6.24, 7.768], [6.655, 10.052, 5.416], [10.175, 5.834, 5.288], [1.232, 1.202, 10.783], [10.322, 5.244, 10.068], [2.39, 1.992, 6.837], [1.025, 5.338, 12.51], [2.833, 0.927, 10.701], [7.415, 8.677, 5.811], [7.968, 9.206, 12.021], [9.843, 2.833, 9.898], [3.227, 0.823, 9.138], [9.21, 0.554, 7.943], [8.287, 7.394, 8.186], [9.329, 3.378, 13.92], [6.299, 2.237, 5.553], [8.869, 8.301, 5.166], [3.554, 8.448, 11.236], [10.222, 1.77, 7.474], [3.537, 5.462, 13.19], [6.3, 1.434, 12.146], [4.831, 4.618, 13.702], [7.6, 8.695, 7.453], [9.316, 0.402, 9.542], [2.43, 9.941, 7.078], [10.124, 5.503, 11.655], [4.622, 8.286, 15.265], [7.321, 6.673, 12.012], [7.996, 6.764, 17.064], [5.95, 9.403, 22.528], [4.133, 1.25, 18.265], [4.198, 5.983, 16.869], [2.452, 9.406, 22.529], [7.081, 7.977, 15.142], [0.576, 4.434, 17.597], [9.133, 8.294, 15.756], [5.925, 5.75, 14.17], [4.196, 7.0, 20.525], [8.964, 2.945, 17.891], [0.478, 9.34, 16.206], [4.195, 3.002, 22.101], [9.448, 6.964, 22.486], [0.698, 9.725, 20.716], [2.448, 4.151, 22.539], [-0.085, 6.616, 16.505], [5.946, 1.709, 22.472], [9.368, 7.172, 14.213], [2.449, 0.34, 20.996], [0.691, 1.754, 20.516], [5.95, 0.34, 20.999], [4.194, 1.75, 20.516], [9.172, 4.469, 12.545], [9.45, 0.344, 21.002], [9.45, 9.408, 22.534], [5.555, 5.688, 18.924], [4.199, 9.723, 20.71], [7.699, 1.753, 20.52], [4.2, 8.256, 22.106], [0.702, 9.872, 18.138], [0.458, 0.649, 14.979], [0.696, 3.002, 22.106], [0.634, 2.616, 18.39], [5.943, 4.151, 22.529], [0.737, 6.522, 18.303], [6.092, 6.495, 16.221], [9.006, 4.841, 17.102], [7.701, 8.256, 22.107], [4.202, 10.468, 16.759], [5.947, 5.591, 21.005], [2.447, 5.592, 21.012], [4.102, 7.27, 18.449], [7.031, 4.614, 16.342], [0.699, 8.258, 22.111], [9.446, 1.712, 22.477], [2.655, 2.855, 18.455], [2.369, 10.741, 18.917], [6.29, 10.234, 14.238], [9.448, 5.594, 21.012], [7.702, 7.002, 20.524], [2.662, 8.737, 15.534], [10.023, 8.283, 18.534], [7.948, 9.489, 17.264], [7.699, 4.476, 20.719], [7.703, 9.725, 20.714], [2.586, 5.776, 18.937], [2.449, 6.963, 22.482], [9.41, 5.764, 18.944], [2.444, 1.709, 22.467], [0.698, 4.478, 20.724], [5.952, 6.961, 22.477], [6.068, 9.764, 16.209], [2.292, 8.144, 17.743], [4.194, 4.474, 20.714], [7.697, 3.005, 22.106], [9.446, 4.153, 22.538], [7.814, 0.471, 13.12], [9.686, 0.516, 18.9], [0.694, 7.005, 20.528], [5.668, 6.044, 11.362], [5.416, 4.077, 12.243], [5.102, 2.845, 17.49], [7.83, 1.174, 18.235], [0.748, 1.276, 16.91], [6.278, 2.858, 15.745], [7.964, 5.941, 13.737], [2.109, 10.327, 14.426], [0.13, 2.456, 14.094], [5.779, 8.096, 17.715], [9.197, 10.216, 14.56], [4.086, 4.364, 18.226], [4.66, 3.42, 14.697], [5.811, 8.398, 13.613], [5.936, 0.493, 18.915], [7.987, 7.947, 18.641], [0.469, 6.13, 14.663], [6.907, 1.154, 16.463]]}, "run_times": ["melt and quench of 2 cells with the learned potential PET-MAD, 64 runs (162 atoms): 2,001 to 4,975 s each on 4 vCPUs (AMD EPYC, Intel Xeon).", "r²SCAN relaxation, 128 runs (162 atoms): 108 to 693 s each on 16 vCPUs (AMD EPYC, Intel Xeon).", "HSE06 single point, 4 runs (162 atoms): 415 to 692 s each on 16 vCPUs (AMD EPYC)."]}